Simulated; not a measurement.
{"formula": "Ir4SnSi3", "space_group": "Pm", "property": "plasma frequency and Fermi velocity", "method": {"name": "r²SCAN", "program": "The DFT code and BoltzTraP2 26.3.1", "known_error": "In our tests on 28 metals, its plasma frequencies missed the measured ones by 13% in the median and were mostly too high, most of all in the magnets Fe and FeSn, at 1.7 and 2.6 times the measured."}, "notes": ["BoltzTraP2 interpolated the bands from 468 irreducible k-points. The sums over the Fermi surface are at 300 K, without spin–orbit coupling. The plasma frequency is Drude's, unscreened. All electrons are taken to have one mean free path λ, which isn't calculated. Correlations that make electrons heavier are left out."], "structure": {"cell": {"a": 5.588, "b": 3.486, "c": 6.389, "beta": 90.96}, "sites": [["Ir", "1a", 0, 0, 0], ["Ir", "1a", 0.4911, 0, 0.0574], ["Ir", "1b", 0.0234, 0.5, 0.5506], ["Ir", "1b", 0.4975, 0.5, 0.4314], ["Sn", "1a", 0.6895, 0, 0.6869], ["Si", "1a", 0.1917, 0, 0.3397], ["Si", "1b", 0.2979, 0.5, 0.8519], ["Si", "1b", 0.8201, 0.5, 0.1938]], "relaxed_in": "r²SCAN", "starting_structure": "a calculated one from the Open Quantum Materials Database"}, "values": {"plasma_frequency_eV": 4.37, "rms_fermi_velocity_1e5_m_per_s": 4.85, "resistivity_times_mean_free_path_1e-16_ohm_m2": 13.8, "lowest_plasma_frequency_eV": 2.38, "highest_plasma_frequency_eV": 6.29, "resistivity_times_mean_free_path_along_best_axis_1e-16_ohm_m2": 7.51, "resistivity_times_mean_free_path_along_worst_axis_1e-16_ohm_m2": 33.1}, "ground_state": {"method": "r²SCAN", "program": "dft", "energy_above_hull_meV_per_atom": 105, "magnetic_order": "none"}, "notes_on_the_results": {"notes": ["The plasma frequency is 6.29 eV along b, 3.49 at 3° from c and 2.38 at 3° from the normal to the bc plane, with a root mean square of 4.37. On their own k-mesh, these sums have 0.48 states per eV and atom at the Fermi level.", "The resistivity times λ is 7.51 × 10⁻¹⁶ Ω m² along b, 18.3 at 2° from c and 33.1 at 2° from the normal to the bc plane, with a harmonic mean of 13.8."]}, "run_times": {"this_property": ["r²SCAN single point with band energies, 3 runs (8 atoms, 336 k-points): from 12 s (bands at 171 k-points) to 22 s (bands at 320 k-points) on 16 vCPUs, summing to 53 s.", "BoltzTraP2, band interpolation and Boltzmann transport, 2 runs (8 atoms, 4 bands): 4 s (468 irreducible k-points) and 5 s (171 irreducible k-points) on 4 vCPUs (AMD EPYC).", "Together these used 15 vCPU-minutes."]}}